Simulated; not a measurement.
{"formula": "Ag2CdSiSe2S2", "space_group": "Fmm2", "property": "surface energy and band edges", "of": {"face": "(0 1 0)", "termination": "half a plane of Ag, with Se at 0.23 Å beneath it as cut"}, "method": {"name": "r²SCAN on a slab, with HSE06 for the band edges that are marked so", "program": "dft", "known_error": "In our tests on ten faces, ionisation energies were on average 0.4 eV off in HSE06 and 0.8 in r²SCAN, and up to 1.1 and 1.7 too low (MgO), and seven faces' affinities 0.3 and 0.4 eV off on average, and up to 0.9 and 1.2; the surface energy is untested."}, "notes": ["The cut leaves half of one plane on each side, and a face that ends in a whole plane can have very different values.", "The cut breaks 4.3 Ag–S (2.53 Å), 4.3 Ag–Se (2.66 Å) and 4.3 Cd–Se (2.66 Å) bonds per nm², for the two new faces together.", "The slab is bare and stoichiometric. A learned potential (PET-OMat) chose its cut and starting positions, from which r²SCAN relaxed it, with its middle held. A reconstruction may have been missed.", "The remaining notes are on the crystal's structure and ground state.", "r²SCAN puts Cu's and Ag's filled d levels too high, so such a compound's gap is typically 0.6 to 1.1 eV too narrow, and can close."], "caution": "Some of these results are doubtful; see the notes after them.", "values": {"surface_energy_J_per_m2": 0.45, "ionisation_energy_eV": 5.81, "electron_affinity_eV": 4.86, "ionisation_energy_hse06_eV": 6.21, "electron_affinity_hse06_eV": 4.67, "gap_at_face_eV": 0.95, "tensile_surface_stress_averaged_over_directions_N_per_m": 0.5, "outer_atoms_move_out_from_slab_middle_A": {"Ag": -0.81}}, "structure": {"cell": {"a": 7.944, "b": 8.165, "c": 11.811}, "sites": [["Ag", "8b", 0.25, 0.25, 0], ["Cd", "4a", 0, 0, 0.2357], ["Si", "4a", 0, 0, 0.7329], ["Se", "8c", 0, 0.2212, 0.8516], ["S", "8d", 0.2168, 0, 0.6246]], "relaxed_in": "r²SCAN", "starting_structure": "a calculated one from the Open Quantum Materials Database", "slab": {"atoms": 40, "thickness_A": 20.4, "surface_cell": {"a": 7.12, "b": 7.12, "gamma": 112.1}}}, "ground_state": {"method": "r²SCAN", "program": "dft", "energy_above_hull_meV_per_atom": 38, "magnetic_order": "none"}, "notes_on_the_results": {"notes": ["Relaxing moves Ag atoms by up to 1.1 Å, so the values are of a face that has rearranged, and may no longer end as it was cut."]}, "run_times": {"this_property": ["The learned potential PET-OMat, first guess at the structure, which DFT may not use (8 atoms): 11 s on 4 vCPUs (AMD EPYC).", "The learned potential PET-OMat, screening and relaxations of candidate slabs, 4 runs (at most 128 atoms): from 49 s (1 face) to 5.0 min (13 faces) on 16 vCPUs (AMD EPYC), summing to 8.9 min.", "r²SCAN single point, 9 runs: from 19 s (24 atoms, 16 k-points, cell with vacuum) to 3.0 min (64 atoms, 40 k-points, cell with vacuum) on 16 vCPUs (AMD EPYC), summing to 8.7 min.", "r²SCAN single point, 4 runs: from 16 s (8 atoms, 144 k-points) to 46 s (24 atoms, 9 k-points, cell with vacuum) on 4 vCPUs (AMD EPYC), summing to 96 s.", "r²SCAN relaxation in a fixed cell, 4 runs (cell with vacuum): from 42 s (24 atoms, 16 k-points, 6 steps) to 1.7 min (48 atoms, 12 k-points, 6 steps) on 16 vCPUs (AMD EPYC), summing to 4.4 min.", "r²SCAN single point with band energies (40 atoms, 16 k-points, bands at 20 k-points, cell with vacuum): 64 s on 16 vCPUs (AMD EPYC).", "r²SCAN single point with band energies, 2 runs (8 atoms, bands at 1 k-point): 10 s (75 k-points) and 10 s (5×5×5 k-mesh) on 4 vCPUs (AMD EPYC).", "HSE06 single point with band energies (8 atoms, 75 k-points, bands at 1 k-point): 17 s on 16 vCPUs (AMD EPYC).", "HSE06 single point (24 atoms, 9 k-points, cell with vacuum): 69 s on 16 vCPUs (AMD EPYC).", "Together these used 6.7 vCPU-hours.", "These runs were for 4 cuts of its faces together."]}}